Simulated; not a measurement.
{"formula": "SrIn2F6", "space_group": "C2/c", "property": "phonon spectrum", "method": {"name": "harmonic phonons by finite displacements in r²SCAN", "program": "Our DFT code for the forces and phonopy 4.13 for the interpolation, with our own scripts for the force constants and sums", "known_error": "In our tests of r²SCAN, 11 of 136 crystals with a measured structure had an imaginary mode, and in 7 crystals whose lowest mode was at 20i to 73i cm⁻¹, VASP's lay within 9 cm⁻¹ of it."}, "notes": ["The force constants are from frozen waves at 6 distinct wavevectors, on a superlattice that is at least 14 Å across.", "The LO–TO splitting is from Born charges and ε∞ found by perturbation theory in our DFT code with r²SCAN.", "The optical frequencies at Γ are without the shift of the longitudinal modes.", "The zone's boundary is listed only where a wave doubles the cell.", "The dispersion's lines are in the reciprocal axes of the conventional cell, and run from Γ up to the wave that doubles the primitive cell. A point with * is interpolated, which is least sure for the lowest branches, and can make a real mode imaginary. At ζ = 0 the longitudinal modes have their shift for that direction.", "A negative frequency is an imaginary one.", "Wavevectors q are in the reciprocal axes of the conventional cell. After ≡ comes the shortest equivalent one.", "The remaining notes are on the crystal's structure and ground state.", "The gap of a halide in r²SCAN is typically 25 to 35% too narrow, by our tests."], "caution": "Some of these results are doubtful; see the notes after them.", "values": {"has_imaginary_modes": true, "most_imaginary_frequency_cm-1": -17, "most_imaginary_at": "q = (1, 0, 0) ≡ (0, 1, 0)", "highest_frequency_cm-1": 502, "optical_frequencies_at_gamma_cm-1": [48, 51, 54, 56, 73, 76, 78, 89, 91, 100, 105, 115, 120, 123, 124, 128, 143, 148, 149, 154, 158, 168, 181, 195, 208, 210, 215, 219, 226, 226, 253, 257, 263, 264, 271, 286, 290, 306, 321, 335, 350, 372, 378, 392, 410, 422, 430, 434, 440, 486, 495], "highest_longitudinal_frequency_at_gamma_cm-1": 502, "frequencies_at_zone_boundary_cm-1": {"q = (1, 0, 0) ≡ (0, 1, 0)": [-17, 32, 38, 46, 48, 49, 65, 80, 80, 82, 93, 97, 101, 106, 112, 124, 129, 135, 137, 139, 141, 152, 165, 167, 172, 181, 182, 190, 193, 208, 213, 220, 231, 250, 267, 269, 284, 288, 292, 295, 310, 316, 346, 352, 373, 378, 400, 412, 425, 439, 443, 466, 495, 499], "q = (0, 0, 1/2)": [-12, -12, 46, 46, 52, 52, 70, 70, 89, 89, 95, 95, 104, 104, 114, 114, 130, 130, 139, 139, 147, 147, 156, 156, 168, 168, 196, 196, 206, 206, 228, 228, 237, 237, 260, 260, 268, 268, 298, 298, 337, 337, 347, 347, 375, 375, 417, 417, 425, 425, 444, 444, 493, 493], "q = (1/2, 1/2, 1/2)": [13, 29, 40, 51, 52, 63, 67, 80, 83, 89, 92, 96, 105, 108, 112, 119, 128, 129, 132, 145, 150, 152, 156, 163, 165, 166, 184, 191, 199, 204, 219, 224, 235, 240, 262, 266, 279, 282, 293, 294, 326, 345, 346, 346, 365, 368, 408, 418, 426, 431, 442, 456, 493, 497], "q = (1/2, 1/2, 0)": [24, 30, 36, 44, 48, 59, 61, 68, 75, 86, 90, 103, 108, 108, 119, 120, 120, 124, 130, 144, 145, 150, 155, 171, 172, 181, 184, 190, 196, 211, 221, 225, 251, 252, 260, 268, 276, 285, 289, 293, 295, 317, 348, 364, 374, 377, 410, 411, 419, 429, 432, 473, 493, 498], "q = (1, 0, 1/2)": [36, 36, 42, 42, 65, 65, 79, 79, 79, 79, 98, 98, 105, 105, 118, 118, 132, 132, 147, 147, 150, 150, 157, 157, 164, 164, 179, 179, 205, 205, 220, 220, 233, 233, 266, 266, 290, 290, 293, 293, 323, 323, 352, 352, 367, 367, 411, 411, 426, 426, 456, 456, 495, 495]}, "dispersion_cm-1": {"(ζ, 0, 0)": {"ζ = 0": [0, 0, 0, 48, 54, 55, 56, 76, 78, 84, 89, 91, 101, 105, 115, 120, 125, 125, 128, 143, 148, 149, 154, 158, 167, 181, 195, 210, 210, 219, 226, 226, 250, 257, 263, 264, 271, 278, 286, 291, 306, 321, 335, 350, 374, 378, 406, 410, 421, 430, 440, 475, 486, 495], "ζ = 1/2*": [19, 33, 39, 46, 50, 55, 58, 74, 78, 86, 90, 99, 103, 113, 116, 117, 123, 124, 131, 142, 147, 150, 161, 165, 170, 182, 188, 198, 198, 201, 213, 226, 250, 255, 267, 271, 279, 286, 287, 293, 294, 317, 347, 364, 374, 378, 407, 412, 419, 431, 437, 468, 491, 498], "ζ = 1": [-17, 32, 38, 46, 48, 49, 65, 80, 80, 82, 93, 97, 101, 106, 112, 124, 129, 135, 137, 139, 141, 152, 165, 167, 172, 181, 182, 190, 193, 208, 213, 220, 231, 250, 267, 269, 284, 288, 292, 295, 310, 316, 346, 352, 373, 378, 400, 412, 425, 439, 443, 466, 495, 499]}, "(0, ζ, 0)": {"ζ = 0": [0, 0, 0, 48, 51, 56, 57, 73, 76, 78, 90, 91, 100, 105, 115, 120, 123, 125, 128, 143, 148, 149, 154, 158, 167, 187, 195, 208, 210, 215, 219, 226, 237, 253, 257, 264, 271, 275, 286, 290, 306, 321, 348, 359, 372, 378, 392, 410, 421, 434, 440, 486, 488, 502], "ζ = 1/2*": [-15, 23, 32, 47, 54, 54, 58, 70, 79, 80, 91, 93, 104, 108, 113, 119, 120, 135, 136, 139, 140, 147, 159, 168, 173, 184, 194, 195, 198, 211, 220, 225, 229, 252, 258, 272, 272, 285, 291, 291, 307, 319, 349, 352, 373, 378, 394, 418, 422, 429, 442, 478, 492, 501], "ζ = 3/4*": [-17, 29, 40, 41, 50, 52, 63, 77, 80, 80, 95, 97, 99, 107, 112, 123, 126, 134, 136, 140, 141, 148, 167, 169, 170, 182, 185, 192, 194, 208, 217, 220, 230, 251, 263, 271, 281, 286, 292, 295, 309, 317, 347, 351, 373, 378, 398, 415, 426, 433, 443, 470, 494, 499], "ζ = 1": [-17, 32, 38, 46, 48, 49, 65, 80, 80, 82, 93, 97, 101, 106, 112, 124, 129, 135, 137, 139, 141, 152, 165, 167, 172, 181, 182, 190, 193, 208, 213, 220, 231, 250, 267, 269, 284, 288, 292, 295, 310, 316, 346, 352, 373, 378, 400, 412, 425, 439, 443, 466, 495, 499]}, "(0, 0, ζ)": {"ζ = 0": [0, 0, 0, 48, 54, 56, 65, 76, 78, 82, 89, 91, 101, 105, 115, 120, 124, 125, 128, 143, 148, 149, 154, 158, 167, 181, 195, 210, 210, 219, 222, 226, 226, 257, 260, 263, 264, 271, 286, 306, 321, 335, 341, 350, 378, 391, 410, 421, 422, 430, 440, 449, 486, 495], "ζ = 1/4*": [-11, 23, 28, 46, 50, 58, 62, 74, 77, 91, 94, 96, 99, 113, 115, 118, 119, 126, 135, 140, 146, 149, 151, 161, 166, 182, 185, 207, 212, 213, 221, 226, 231, 251, 258, 264, 265, 270, 289, 311, 316, 341, 342, 357, 364, 392, 410, 421, 424, 427, 442, 447, 489, 495], "ζ = 5/12*": [-14, 6, 42, 46, 52, 56, 65, 73, 85, 91, 96, 96, 102, 105, 114, 115, 128, 132, 134, 139, 146, 148, 152, 159, 167, 172, 191, 201, 207, 208, 227, 228, 234, 242, 259, 262, 267, 269, 295, 302, 330, 341, 345, 351, 368, 382, 415, 419, 425, 426, 444, 445, 492, 494], "ζ = 1/2": [-12, -12, 46, 46, 52, 52, 70, 70, 89, 89, 95, 95, 104, 104, 114, 114, 130, 130, 139, 139, 147, 147, 156, 156, 168, 168, 196, 196, 206, 206, 228, 228, 237, 237, 260, 260, 268, 268, 298, 298, 337, 337, 347, 347, 375, 375, 417, 417, 425, 425, 444, 444, 493, 493]}}, "density_of_states": {"bin_width_cm-1": 40, "percent_of_modes": [5, 11, 13, 13, 10, 9, 8, 7, 5, 4, 8, 3, 4], "percent_imaginary": 0.2}, "mean_frequency_cm-1": null, "zero_point_energy_meV_per_atom": null, "vibrational_entropy_J_per_K_mol_atoms": null, "isochoric_heat_capacity_J_per_K_mol_atoms": null}, "structure": {"cell": {"a": 9.322, "b": 11.193, "c": 7.443, "beta": 109.47}, "sites": [["Sr", "4e", 0, 0.0627, 0.25], ["In", "8f", 0.1557, 0.4047, 0.3072], ["F", "8f", 0.1081, 0.0881, 0.595], ["F", "8f", 0.1841, 0.2214, 0.2917], ["F", "8f", 0.2118, 0.4879, 0.0733]], "relaxed_in": "r²SCAN", "starting_structure": "a calculated one from the Alexandria database"}, "ground_state": {"method": "r²SCAN", "program": "our DFT code", "energy_above_hull_meV_per_atom": 91, "magnetic_order": "none"}, "notes_on_the_results": {"notes": ["There are imaginary modes at 2 of the 6 wavevectors that were calculated. The lowest calculated mode is 17i cm⁻¹ at the zone-boundary point q = (1, 0, 0) ≡ (0, 1, 0). It has 66% of its kinetic energy on In, 18% on F and 16% on Sr, and moves the atoms mostly along c. In moves furthest. So the crystal would probably distort at 0 K, unless zero-point motion prevents it. Heat can make such a structure stable, which harmonic phonons can't show.", "The sums over the modes don't count as values, since they need every mode to be real. With every imaginary mode, which is 0.2% of all, taken as a real one of the same size, the sums over the zone give a mean frequency of 217 cm⁻¹, a zero-point energy of 40.3 meV per atom, and at 298 K an entropy of 31.4 and a heat capacity of 22.2 J/(K·mol of atoms)."]}, "run_times": {"this_property": ["Our DFT code, r²SCAN single point (18 atoms, 4×4×4 k-mesh): 20 s on 4 vCPUs (AMD EPYC).", "Our DFT code, r²SCAN single point, 124 runs: from 8 s (18 atoms, 4×4×4 k-mesh) to 54 s (36 atoms, 32 k-points) on 16 vCPUs, summing to 66 min.", "Our DFT code, r²SCAN DFPT permittivity and Born charges with their ground state (18 atoms, 24 k-points, further k-points of its own for the field's response): 48 s on 16 vCPUs (Intel Xeon).", "phonopy, phonon spectrum and thermal properties from given force constants (18 atoms): 4 s on 4 vCPUs (AMD EPYC).", "phonopy, phonon density of states from given force constants (18 atoms): 2 s on 4 vCPUs (AMD EPYC).", "phonopy, phonon dispersion from given force constants (18 atoms): 2 s on 4 vCPUs (AMD EPYC).", "Together these used 18 vCPU-hours."]}}